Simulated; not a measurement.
{"formula": "La5Ti4O15", "space_group": "P2_1/c", "property": "a calculation that gave no result", "of": {"calculation": "a core-hole calculation", "settings": {"element": "O"}}, "method": {"name": "a core-hole calculation in r²SCAN, for the crystal as relaxed in r²SCAN+U (U = 1.4 eV on Ti)", "program": "VASP 6.6.1"}, "notes": ["The remaining notes are on the crystal's structure and ground state.", "A real form can lie above another if it is made at high pressure or temperature. DFT can also misrank two forms, as r²SCAN puts rutile above anatase, and hcp Co above bcc.", "r²SCAN+U can choose the wrong magnetic order, or give one to a crystal that really has none.", "A U can give moments to a compound with one d electron that really has none, as it does the metal SrVO₃, and VO₂, whose ions really pair."], "structure": {"cell": {"a": 9.61, "b": 5.522, "c": 22.304, "beta": 90.04}, "sites": [["La", "4e", 0.071, 0.2466, 0.2897], ["La", "4e", 0.0865, 0.2469, 0.6089], ["La", "4e", 0.2501, 0.7402, 0.4975], ["La", "4e", 0.4045, 0.2453, 0.7172], ["La", "4e", 0.4182, 0.2458, 0.3918], ["Ti", "4e", 0.0825, 0.249, 0.4485], ["Ti", "4e", 0.2504, 0.7457, 0.342], ["Ti", "4e", 0.2532, 0.7461, 0.6581], ["Ti", "4e", 0.4177, 0.2484, 0.051], ["O", "2a", 0, 0, 0], ["O", "2b", 0.5, 0, 0], ["O", "2c", 0, 0, 0.5], ["O", "2d", 0.5, 0, 0.5], ["O", "4e", 0.0774, 0.7073, 0.8025], ["O", "4e", 0.0855, 0.7188, 0.1024], ["O", "4e", 0.1429, 0.5432, 0.4032], ["O", "4e", 0.1571, 0.0066, 0.197], ["O", "4e", 0.1785, 0.0094, 0.6994], ["O", "4e", 0.1828, 0.032, 0.3958], ["O", "4e", 0.2508, 0.2492, 0.4994], ["O", "4e", 0.3005, 0.0503, 0.8063], ["O", "4e", 0.3171, 0.5173, 0.5933], ["O", "4e", 0.3522, 0.0102, 0.6069], ["O", "4e", 0.369, 0.5329, 0.805], ["O", "4e", 0.4036, 0.7052, 0.4035], ["O", "4e", 0.4259, 0.6922, 0.696]], "relaxed_in": "r²SCAN+U (U = 1.4 eV on Ti)", "starting_structure": "a measured one from the Crystallography Open Database"}, "ground_state": {"method": "r²SCAN+U", "program": "our DFT code", "energy_above_hull_meV_per_atom": 43, "magnetic_order": "ferromagnetic", "kind_of_order_is_decided_in_this_method": false}, "notes_on_the_results": {"notes": ["It was stopped before it finished.", "The remaining notes are on the crystal's structure and ground state.", "The crystal's relaxation began in space group P-3c1 with 48 atoms in the primitive cell, and didn't keep that symmetry.", "Another structure of this formula, one built by analogy with a form of BaLa₄Ti₄O₁₅, in space group P2_1/c too but with its atoms arranged differently, lies 37 meV per atom below the crystal."]}, "run_times": {"this_calculation": ["VASP, r²SCAN ground state with its core levels, unfinished (96 atoms, 150 k-points, spin-polarised): 14 h on 32 vCPUs (Intel Xeon)."]}}